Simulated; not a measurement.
{"formula": "Mg6AgIn", "space_group": "P-6m2", "property": "electric field gradients and quadrupole couplings", "method": {"name": "r²SCAN", "program": "dft", "known_error": "In our tests on 74 crystals, 83 quadrupole couplings of various elements lay typically 10% from the measured ones, and within 25% four times in five, though small ones can be far off."}, "notes": ["The gradients are for atoms at rest. Vzz is the tensor's principal value of largest size. A coupling is the size of eQVzz/h, for the isotope's tabulated quadrupole moment Q (Stone, IAEA, INDC(NDS)-0833, 2021). A site's number counts its element's sites in the structure's order.", "Spin–orbit coupling is left out, which can move the gradients at and beside In. In our tests it moved some heavy elements' by next to nothing, and Bi's in Bi₂Se₃ by over half."], "caution": "Some of these results are doubtful; see the notes after them.", "structure": {"cell": {"a": 6.265, "c": 4.927}, "sites": [["Mg", "3j", 0.5005, 0.4995, 0], ["Mg", "3k", 0.8387, 0.1613, 0.5], ["Ag", "1a", 0, 0, 0], ["In", "1d", "1/3", "2/3", 0.5]], "relaxed_in": "r²SCAN", "starting_structure": "a calculated one from the Open Quantum Materials Database"}, "values": {"sites": {"Mg1": {"Vzz_1e21_V_per_m2": 0.16, "asymmetry": 0.94, "isotope": "25Mg", "quadrupole_coupling_size_MHz": 0.765, "highest_NQR_line_MHz": 0.204}, "Mg2": {"Vzz_1e21_V_per_m2": 0.49, "asymmetry": 0.1, "isotope": "25Mg", "quadrupole_coupling_size_MHz": 2.35, "highest_NQR_line_MHz": 0.704}, "Ag": {"Vzz_1e21_V_per_m2": -0.64, "asymmetry": 0.0}, "In": {"Vzz_1e21_V_per_m2": -1.66, "asymmetry": 0.0, "Vzz_axis": "along c", "isotope": "115In", "quadrupole_coupling_size_MHz": 31.1, "highest_NQR_line_MHz": 5.18}}}, "ground_state": {"method": "r²SCAN", "program": "dft", "energy_above_hull_meV_per_atom": 19, "magnetic_order": "none"}, "notes_on_the_results": {"notes": ["By Löwdin's projections, In's p orbital along the axis of Vzz holds 1.31 electrons, and the two across it 1.27 each on average. These counts move charge from anions to cations, so they compare only between sites with like neighbours, and to about 0.03 electron. In our tests an imbalance of under 0.2 electron followed the gradient poorly.", "At Mg1, Mg2 and Ag, a coarser mesh of k-points may change the gradient by up to a quarter, or by 0.04 × 10²¹ V/m² where it is small.", "Where the asymmetry is near 1, Vzz's sign and axis say little."]}, "run_times": {"this_property": ["r²SCAN single point with electric field gradients (8 atoms, 2,873 k-points): 12 s on 16 vCPUs (AMD EPYC).", "r²SCAN single point with electric field gradients (8 atoms, 1,300 k-points): 15 s on 4 vCPUs (AMD EPYC).", "r²SCAN single point (8 atoms, 640 k-points): 23 s on 4 vCPUs (AMD EPYC).", "Together these used 5.7 vCPU-minutes."]}}